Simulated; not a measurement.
{"formula": "NaNpO3", "space_group": "Cc", "property": "band gap", "method": {"name": "HSE06, without phonons or spin–orbit coupling", "program": "dft", "known_error": "We have no test on such magnets, and in our tests on four magnetic dioxides of actinides HSE06 missed the measured gap by 0.3 eV on average."}, "notes": ["The least direct gap is taken within one spin.", "Spin–orbit coupling, which is left out, splits a partly filled f shell, and may change this gap markedly.", "Coordinates of k are in the reciprocal axes of the conventional cell.", "The remaining notes are on the crystal's structure and ground state.", "A partly filled 5f shell has several states in r²SCAN, and a calculation can end in one that is up to 0.1 eV per atom above the lowest, with another gap and another ranking of the magnetic orders. An order of the 5f electrons can distort a crystal far more here than it really does: in our tests it strained a cubic one by 3.5%.", "The ground state's moments on neptunium are the spins alone, without the orbital moments that spin–orbit coupling brings. The real moments on neptunium, and their order, may be quite different, or they may vanish.", "r²SCAN puts the filled 5f levels of neptunium too high and the empty ones too low, so the real gap may be much wider than r²SCAN's, as it was by 1.5 to 2 eV in our tests of three dioxides.", "r²SCAN can choose the wrong magnetic order, or give one to a crystal that really has none."], "caution": "The crystal's structure or ground state is in some doubt; see the notes after the results.", "structure": {"cell": {"a": 10.139, "b": 5.716, "c": 6.022, "beta": 124.98}, "sites": [["Na", "4a", 0, 0.2499, 0], ["Np", "4a", 0.2288, 0.25, 0.681], ["O", "4a", 0.1744, 0.0283, 0.9369], ["O", "4a", 0.273, 0.4598, 0.4034], ["O", "4a", 0.4792, 0.1545, 0.9156]], "relaxed_in": "r²SCAN", "starting_structure": "a calculated one, made by putting other elements into a structure from the Materials Project or the Crystallography Open Database and relaxing it with the learned potential PET-OMat"}, "values": {"band_gap_eV": 2.87, "gap_type": "indirect", "valence_top_at": "zone-boundary point k = (1, 0, 0)", "conduction_bottom_at": "Γ", "least_direct_gap_eV": 2.94, "least_direct_gap_at": "Γ", "band_gap_with_spin_orbit_eV": null}, "ground_state": {"method": "r²SCAN", "program": "dft", "energy_above_hull_meV_per_atom": 51, "band_gap_eV": 0.94, "band_gap_with_spin_orbit_eV": 0.71, "magnetic_order": "ferromagnetic", "kind_of_order_is_decided_in_this_method": false}, "notes_on_the_results": {"notes": ["Both edges belong to the majority spin.", "HSE06 with spin–orbit coupling isn't set up here for magnets. The change that the coupling makes in r²SCAN would leave a gap of 2.64 eV, but what it does to this partly filled shell there needn't hold in HSE06.", "The remaining notes are on the crystal's structure and ground state.", "The crystal's relaxation began in space group R3c with 10 atoms in the primitive cell, and didn't keep that symmetry.", "Another structure of this formula, one built by analogy with a form of NaUO₃, in space group Pnma, lies 7 meV per atom below the crystal.", "The magnetic order is undecided, since an order that lay near or below parallel spins in rougher runs has no final run on this structure."]}, "run_times": {"this_property": ["HSE06 single point with band energies, 2 runs (10 atoms, 48 k-points, bands at 3 k-points, spin-polarised): 4.1 to 4.2 min each on 16 vCPUs (Intel Xeon).", "PBEsol+U single point, 2 runs (10 atoms, 16 k-points, spin-polarised): 14 to 73 s each on 4 vCPUs (Intel Xeon).", "PBEsol+U search for the lowest filling of the orbitals (10 atoms, 16 k-points, spin-polarised, light settings): 1.8 min on 4 vCPUs (Intel Xeon).", "Together these used 2.4 vCPU-hours."]}}